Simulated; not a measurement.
{"material": "amorphous SiO₂/largely crystalline HfO₂ with an oxide layer of 75% Ge and 25% Nb", "family": "dipole layers between amorphous silica and largely crystalline hafnia", "design": {"dopant": "Nb", "codopant": "Ge", "share": 75}, "added_cations_1e14_per_cm2": {"Ge": 5.44, "Nb": 1.81}, "method": "Learned potentials made this structure. NEP89 quenched the two films, and PET-MAD relaxed them, and then, with every mass set to 25 u, melted the middle of the stack at 5000 K, held it at 3200 K for 4.5 ps, cooled it to 1400 K in 9 ps and then to 100 K, and relaxed it. r²SCAN at 500 eV (PAW, Γ point, dipole correction) then relaxed it for up to 12 steps, towards 0.12 eV/Å. Atoms tagged 0 stayed where the potentials put them, and those tagged 2 moved as one body. The undoped stacks' and crystalline oxides' values were calculated beforehand in the DFT code, with the same PAW files. A threshold shift is the vacuum step of a blank, which is the same stack with a layer of HfO₂, less this stack's.", "check_against_measurements": "This method missed its check: for six elements, differences between mean shifts were 0.32 V off, where 0.25 was allowed and predicting no change gives 0.44. That supports a large change's direction, and not its size. The other quantities are unchecked. No measured shift was compared for Ge. No measured shift was compared for Nb.", "limits": "There is no silicon channel, gate metal or fixed charge, and the layer was put at the interface by hand. The potentials have no explicit long-range electrostatics. PET-MAD's energies favour large dipoles more than r²SCAN's do, so it probably exaggerates differences between layers. The slab's free faces can set its gap. The melt's height is fixed by an assumed volume for each oxide, which the added thickness mostly repeats.", "note": "This is one small glass. Its step scatters from glass to glass by 0.6 to 1.2 V, depending on the layer, so only the mean of many is a prediction. A state's shares are as the DFT code divides it among the atoms, and another division would give other shares.", "zero_of_the_shifts": "The blank only adds HfO₂ to HfO₂, which should shift nothing, yet its vacuum step lies 0.26 ± 0.05 V from that of the stack with no layer, for an unknown cause. So the zero of these shifts is unsure by about that much, and those from the blank were mostly more negative than the measured ones. This layer's mean shift is negative from the blank and positive from the stack with no layer, so the calculation doesn't show which way it moves a threshold.", "threshold_shift_of_all_cells_V": {"mean": -0.084, "standard_error": 0.078, "cells": 128, "mean_from_the_stack_with_no_layer": 0.18}, "r2SCAN": {"vacuum_step_hafnia_less_silica_eV": -1.884, "slab_gap_eV": 3.795, "highest_filled_state_shares": {"Si": 0.0, "O": 0.94, "Hf": 0.05, "Nb": 0.01, "Ge": 0.0}, "lowest_empty_state_shares": {"Si": 0.01, "O": 0.35, "Hf": 0.04, "Nb": 0.55, "Ge": 0.05}, "threshold_shift_V": 0.283, "largest_force_left_eV_per_angstrom": 0.113, "dopants": {"Ge": {"effective_coordination_number": 3.96, "oxygen_bond_angstrom": 1.747, "share_of_its_oxygens_on_Si": 0.57, "share_of_its_oxygens_on_Hf": 0.29}, "Nb": {"effective_coordination_number": 4.02, "oxygen_bond_angstrom": 1.888, "share_of_its_oxygens_on_Si": 0.0, "share_of_its_oxygens_on_Hf": 0.89}}, "Si_O_Si_bridges": 39, "oxygens_on_one_Si": 18, "O_O_bonds": 0}, "structure_from_the_learned_potentials": {"cell_angstrom": [10.5, 10.5, 29.0], "elements": "Si Si Si Si O Si O O O O O O O O Si O Si O O O O Si Si O Si O Si Si O Si O Si O O Si O O Si Si O Si O O O Si O Si O O O O O O O O Si O O O Si O O O O O O Si O O O Si O O O O Hf Hf Hf O O Hf O Hf O Hf O O Hf O O Hf Hf O O Hf Hf O O Hf Hf O O O O Hf O O Hf O Hf O O Hf O O O O O O O Hf O O O O Hf Hf O O O O O Hf Hf O O O O O O O O Hf Hf O Nb O O O Ge O O O Ge O Nb O O O Ge O Ge Ge O O O O O Ge", "tags": "1011010101001010100110011001000000101001000111001101111100101101010111101222222221111221111221211111112211122121212122121112112122111222121222221111111111111111111111111", "positions_angstrom": [[3.764, 1.766, 12.363], [0.029, 0.477, 6.14], [1.39, 3.329, 16.277], [0.202, 8.725, 10.922], [0.359, 4.674, 5.501], [8.186, 10.213, 11.192], [9.82, 3.483, 7.523], [7.981, 1.277, 11.593], [0.684, 6.24, 7.711], [4.736, 0.744, 15.995], [0.181, 1.954, 5.489], [3.672, 9.9, 7.792], [0.81, 5.263, 9.98], [10.15, 7.222, 5.512], [4.705, 3.825, 9.432], [7.643, 7.976, 5.59], [10.317, 6.188, 9.095], [6.54, 6.491, 7.388], [8.519, 3.264, 5.22], [4.931, 10.21, 10.07], [2.858, 0.922, 13.406], [5.299, 6.483, 8.4], [2.772, 0.63, 7.191], [1.039, 9.969, 15.896], [5.294, 9.974, 11.636], [7.267, 3.893, 7.442], [9.726, 9.904, 8.661], [0.958, 6.087, 16.916], [4.418, 3.445, 7.892], [9.18, 8.419, 6.017], [9.658, 9.838, 5.341], [4.358, 3.107, 6.321], [4.987, 6.878, 5.309], [2.139, 1.494, 8.419], [2.257, 2.278, 9.865], [1.559, 10.446, 6.349], [3.084, 8.27, 9.939], [0.732, 6.16, 6.081], [6.57, 6.749, 5.8], [5.35, 8.012, 8.89], [3.713, 6.039, 5.972], [9.44, 8.628, 7.636], [3.912, 6.239, 7.576], [0.505, 9.754, 9.654], [4.211, 9.128, 9.118], [2.233, 8.917, 18.529], [8.556, 4.02, 8.397], [9.779, 0.637, 7.585], [4.938, 7.417, 17.245], [1.561, 4.47, 12.777], [2.232, 6.563, 5.579], [9.519, 9.454, 11.804], [5.325, 5.333, 9.541], [5.177, 0.927, 12.371], [8.376, 3.219, 9.77], [8.653, 4.315, 13.286], [7.074, 5.351, 5.149], [8.817, 5.601, 8.72], [5.707, 2.858, 10.281], [9.993, 3.36, 5.912], [0.818, 2.661, 10.53], [3.04, 1.388, 10.956], [3.708, 4.437, 5.624], [10.092, 7.459, 10.095], [3.584, 1.677, 6.232], [0.944, 4.832, 15.894], [7.146, 3.866, 5.818], [3.16, 3.661, 9.933], [3.624, 5.588, 14.603], [8.396, 10.103, 9.579], [3.05, 7.926, 11.539], [5.812, 2.971, 5.588], [0.11, 7.612, 19.731], [0.536, 6.493, 23.798], [7.539, 6.492, 23.791], [4.039, 10.374, 22.32], [5.788, 2.538, 23.421], [7.538, 10.376, 22.322], [5.788, 4.009, 22.028], [9.29, 6.537, 21.835], [9.287, 2.538, 23.427], [0.9, 2.325, 19.64], [2.838, 0.564, 15.277], [6.868, 8.62, 15.847], [6.032, 0.9, 19.725], [5.789, 6.536, 21.835], [9.289, 4.009, 22.036], [4.089, 2.368, 17.319], [7.418, 5.244, 20.14], [4.345, 7.717, 19.831], [5.999, 6.706, 19.315], [7.539, 5.124, 22.317], [7.534, 3.686, 23.848], [0.39, 4.84, 20.278], [0.538, 5.126, 22.323], [7.163, 3.864, 18.252], [3.56, 5.307, 20.218], [2.357, 3.618, 17.561], [9.592, 2.965, 20.146], [2.305, 0.7, 19.512], [2.497, 2.55, 15.413], [8.86, 0.634, 15.345], [2.285, 1.289, 21.838], [2.287, 9.262, 22.037], [9.359, 9.241, 19.646], [0.529, 10.322, 20.237], [7.256, 3.831, 12.52], [0.536, 10.376, 22.323], [5.79, 1.286, 21.837], [9.199, 6.162, 19.26], [2.284, 6.54, 21.839], [4.903, 3.767, 16.114], [4.038, 5.124, 22.319], [9.218, 4.132, 18.601], [4.04, 6.491, 23.793], [4.121, 0.088, 20.22], [9.287, 9.26, 22.031], [4.039, 3.684, 23.846], [5.841, 2.204, 18.218], [5.789, 9.258, 22.031], [2.49, 7.219, 19.83], [7.879, 7.755, 19.508], [7.681, 2.459, 19.777], [0.538, 1.243, 23.798], [3.526, 2.468, 19.419], [8.189, 6.789, 15.832], [2.288, 2.538, 23.423], [8.612, 5.566, 14.311], [7.537, 8.934, 23.848], [0.535, 8.936, 23.849], [7.666, 10.36, 20.25], [9.936, 6.47, 17.269], [2.221, 4.015, 19.528], [2.287, 7.788, 23.425], [4.039, 8.933, 23.847], [0.538, 3.686, 23.851], [7.802, 3.147, 16.506], [7.538, 1.243, 23.797], [9.396, 8.293, 15.301], [4.037, 1.242, 23.792], [2.288, 4.011, 22.034], [9.287, 1.289, 21.841], [5.788, 7.786, 23.421], [9.287, 7.787, 23.421], [9.553, 4.603, 11.97], [5.389, 9.257, 16.651], [9.491, 9.788, 17.782], [5.384, 5.064, 18.213], [5.912, 9.943, 18.242], [7.287, 2.808, 11.081], [1.675, 7.265, 16.1], [1.483, 8.354, 11.866], [2.667, 0.847, 17.536], [3.22, 4.945, 13.009], [0.097, 2.405, 16.517], [4.833, 5.61, 16.122], [3.39, 6.375, 11.944], [7.598, 6.035, 17.682], [6.835, 9.463, 11.728], [0.605, 4.219, 11.333], [6.294, 6.065, 15.251], [2.068, 8.78, 16.818], [9.052, 2.354, 15.646], [3.484, 9.115, 15.816], [1.863, 5.944, 18.305], [9.301, 3.04, 14.074], [4.016, 3.364, 12.699], [4.206, 8.885, 12.229], [9.698, 9.794, 16.056]]}, "structure_after_r2SCAN": {"cell_angstrom": [10.5, 10.5, 29.0], "elements": "Si Si Si Si O Si O O O O O O O O Si O Si O O O O Si Si O Si O Si Si O Si O Si O O Si O O Si Si O Si O O O Si O Si O O O O O O O O Si O O O Si O O O O O O Si O O O Si O O O O Hf Hf Hf O O Hf O Hf O Hf O O Hf O O Hf Hf O O Hf Hf O O Hf Hf O O O O Hf O O Hf O Hf O O Hf O O O O O O O Hf O O O O Hf Hf O O O O O Hf Hf O O O O O O O O Hf Hf O Nb O O O Ge O O O Ge O Nb O O O Ge O Ge Ge O O O O O Ge", "tags": "1011010101001010100110011001000000101001000111001101111100101101010111101222222221111221111221211111112211122121212122121112112122111222121222221111111111111111111111111", "positions_angstrom": [[3.643, 1.653, 12.364], [0.029, 0.477, 6.14], [0.641, 2.896, 16.152], [0.183, 8.72, 10.918], [0.359, 4.674, 5.501], [8.136, 10.153, 11.169], [9.82, 3.483, 7.523], [7.894, 1.22, 11.522], [0.684, 6.24, 7.711], [4.053, 0.346, 15.853], [0.181, 1.954, 5.489], [3.672, 9.9, 7.792], [0.67, 5.162, 9.998], [10.15, 7.222, 5.512], [4.641, 3.826, 9.424], [7.643, 7.976, 5.59], [10.308, 6.174, 9.085], [6.54, 6.491, 7.388], [8.519, 3.264, 5.22], [4.88, 10.17, 10.102], [2.678, 0.728, 13.279], [5.299, 6.483, 8.4], [2.772, 0.63, 7.191], [0.352, 9.606, 15.699], [5.242, 9.899, 11.659], [7.267, 3.893, 7.442], [9.726, 9.904, 8.661], [0.273, 5.685, 16.756], [4.418, 3.445, 7.892], [9.18, 8.419, 6.017], [9.658, 9.838, 5.341], [4.358, 3.107, 6.321], [4.987, 6.878, 5.309], [2.139, 1.494, 8.419], [2.215, 2.267, 9.854], [1.559, 10.446, 6.349], [3.044, 8.228, 9.913], [0.732, 6.16, 6.081], [6.57, 6.749, 5.8], [5.336, 8.007, 8.903], [3.713, 6.039, 5.972], [9.44, 8.628, 7.636], [3.912, 6.239, 7.576], [0.491, 9.764, 9.669], [4.179, 9.107, 9.119], [1.5, 8.476, 18.37], [8.556, 4.02, 8.397], [9.779, 0.637, 7.585], [4.287, 7.01, 17.114], [1.341, 4.346, 12.704], [2.232, 6.563, 5.579], [9.483, 9.427, 11.797], [5.301, 5.32, 9.54], [5.069, 0.834, 12.419], [8.337, 3.191, 9.748], [8.344, 4.068, 13.249], [7.074, 5.351, 5.149], [8.817, 5.601, 8.72], [5.608, 2.768, 10.192], [9.993, 3.36, 5.912], [0.737, 2.554, 10.478], [3.005, 1.352, 10.907], [3.708, 4.437, 5.624], [10.121, 7.448, 10.081], [3.584, 1.677, 6.232], [0.284, 4.417, 15.754], [7.146, 3.866, 5.818], [3.092, 3.669, 9.929], [3.108, 5.463, 14.531], [8.376, 10.049, 9.563], [2.998, 7.847, 11.505], [5.812, 2.971, 5.588], [-0.615, 7.17, 19.584], [-0.205, 6.019, 23.636], [6.798, 6.019, 23.629], [3.298, 9.9, 22.159], [5.047, 2.065, 23.259], [6.797, 9.902, 22.16], [5.047, 3.535, 21.866], [8.55, 6.064, 21.674], [8.546, 2.064, 23.266], [0.18, 1.859, 19.504], [2.21, 0.16, 15.03], [6.179, 8.22, 15.708], [5.299, 0.467, 19.569], [5.049, 6.063, 21.674], [8.548, 3.536, 21.875], [3.375, 1.93, 17.167], [6.698, 4.789, 20.006], [3.617, 7.26, 19.685], [5.313, 6.282, 19.202], [6.798, 4.65, 22.156], [6.793, 3.212, 23.686], [-0.347, 4.377, 20.12], [-0.202, 4.652, 22.162], [6.446, 3.425, 18.114], [2.822, 4.833, 20.066], [1.632, 3.136, 17.42], [8.861, 2.488, 19.988], [1.582, 0.228, 19.335], [1.647, 2.051, 15.237], [8.177, 0.284, 15.18], [1.544, 0.816, 21.677], [1.546, 8.788, 21.875], [8.636, 8.806, 19.486], [-0.203, 9.863, 20.082], [6.981, 3.698, 12.408], [-0.205, 9.902, 22.162], [5.049, 0.812, 21.676], [8.492, 5.709, 19.136], [1.544, 6.067, 21.678], [4.087, 3.383, 15.99], [3.297, 4.651, 22.158], [8.482, 3.676, 18.468], [3.299, 6.017, 23.632], [3.383, -0.378, 20.066], [8.546, 8.787, 21.87], [3.298, 3.21, 23.685], [5.113, 1.789, 18.074], [5.048, 8.785, 21.87], [1.766, 6.766, 19.671], [7.178, 7.314, 19.394], [6.945, 2.005, 19.635], [-0.203, 0.77, 23.637], [2.804, 2.002, 19.275], [7.572, 6.418, 15.758], [1.547, 2.064, 23.262], [8.21, 5.28, 14.288], [6.796, 8.461, 23.687], [-0.206, 8.462, 23.687], [6.929, 9.913, 20.091], [9.246, 6.031, 17.142], [1.488, 3.542, 19.38], [1.546, 7.315, 23.263], [3.298, 8.459, 23.686], [-0.202, 3.212, 23.689], [7.051, 2.742, 16.332], [6.798, 0.77, 23.636], [8.713, 7.944, 15.163], [3.296, 0.768, 23.631], [1.547, 3.537, 21.873], [8.547, 0.816, 21.68], [5.048, 7.313, 23.259], [8.546, 7.314, 23.26], [9.348, 4.35, 12.011], [4.699, 8.86, 16.488], [8.794, 9.381, 17.621], [4.707, 4.651, 18.099], [5.205, 9.54, 18.081], [7.175, 2.717, 10.97], [0.934, 6.901, 15.958], [1.458, 8.341, 11.868], [1.983, 0.369, 17.368], [2.98, 4.827, 12.904], [-0.669, 2.039, 16.526], [4.261, 5.238, 16.044], [3.256, 6.274, 11.885], [6.911, 5.62, 17.593], [6.792, 9.405, 11.723], [0.379, 4.066, 11.289], [5.77, 5.539, 15.17], [1.359, 8.42, 16.645], [8.366, 1.993, 15.534], [2.796, 8.699, 15.651], [1.159, 5.497, 18.144], [8.858, 2.738, 14.045], [3.823, 3.252, 12.728], [4.182, 8.756, 12.211], [9.023, 9.448, 15.893]]}, "run_times": ["melt and quench of 2 cells with the learned potential PET-MAD, 64 runs (169 atoms): 3,325 to 6,371 s each on 4 vCPUs (AMD EPYC, Intel Xeon).", "r²SCAN relaxation, 128 runs (169 atoms): 109 to 1,990 s each on 16 vCPUs (AMD EPYC, Intel Xeon).", "HSE06 single point, 4 runs (169 atoms): 419 to 728 s each on 16 vCPUs (AMD EPYC, Intel Xeon)."]}